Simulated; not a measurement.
{"formula": "Ca3V5O12", "space_group": "C2/c", "property": "band gap", "method": {"name": "HSE06, without phonons or spin–orbit coupling", "program": "dft", "known_error": "In our tests on seven magnetic oxides of Ti or V, HSE06's gap was 0.9 to 2.2 eV wider than the measured one."}, "notes": ["HSE06 can hold up moments and open a false gap in a compound that is really a metal, as many with one d electron or a mixed valence are.", "The remaining notes are on the crystal's structure and ground state.", "The crystal's structure is within 0.1 Å of space group R-3c.", "r²SCAN+U can choose the wrong magnetic order, or give one to a crystal that really has none.", "With a U, an order of the d orbitals can distort a crystal far more than it really does."], "structure": {"cell": {"a": 12.415, "b": 17.54, "c": 10.746, "beta": 125.07}, "sites": [["Ca", "4e", 0, 0.125, 0.25], ["Ca", "4e", 0, 0.625, 0.25], ["Ca", "8f", 0.0629, 0.1877, 0.625], ["Ca", "8f", 0.1873, 0.4377, 0.3747], ["V", "4a", 0, 0, 0], ["V", "4b", 0, 0.5, 0], ["V", "4c", 0.25, 0.25, 0], ["V", "4d", 0.25, 0.25, 0.5], ["V", "8f", 0.0639, 0.3132, 0.1251], ["V", "8f", 0.1876, 0.0622, 0.8765], ["V", "8f", 0.2496, 0.126, 0.2507], ["O", "8f", 0.0088, 0.4092, 0.1197], ["O", "8f", 0.0606, 0.244, 0.4197], ["O", "8f", 0.0831, 0.1036, 0.1015], ["O", "8f", 0.0899, 0.2903, 0.9814], ["O", "8f", 0.1103, 0.0104, 0.4181], ["O", "8f", 0.1319, 0.4492, 0.6959], ["O", "8f", 0.1368, 0.0578, 0.6827], ["O", "8f", 0.1428, 0.159, 0.8816], ["O", "8f", 0.1442, 0.457, 0.9788], ["O", "8f", 0.1793, 0.3007, 0.7952], ["O", "8f", 0.2101, 0.3113, 0.3134], ["O", "8f", 0.2305, 0.149, 0.4008]], "relaxed_in": "r²SCAN+U (U = 1 eV on V)", "starting_structure": "a calculated one from the Alexandria database"}, "values": {"band_gap_eV": 2.11, "gap_type": "direct", "valence_top_at": "Γ", "conduction_bottom_at": "Γ", "least_direct_gap_eV": 2.11, "sizes_of_the_largest_moments_within_atomic_spheres_μB": {"V": 1.55}}, "ground_state": {"method": "r²SCAN+U", "program": "dft", "energy_above_hull_meV_per_atom": 0, "band_gap_eV": 0.49, "magnetic_order": "ferromagnetic"}, "notes_on_the_results": {"notes": ["Both edges belong to the majority spin.", "The remaining notes are on the crystal's structure and ground state.", "The crystal's relaxation began in space group Ia-3d with 80 atoms in the primitive cell, and didn't keep that symmetry."]}, "run_times": {"this_property": ["HSE06 single point with band energies (80 atoms, 4 k-points, bands at 3 k-points, spin-polarised): 4.1 min on 32 vCPUs (Intel Xeon)."]}}